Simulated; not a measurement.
{"formula": "CuCoP2O7", "space_group": "P1", "property": "magnetic ground state among collinear orders", "method": {"name": "r²SCAN+U (U = 2.3 eV on Co)", "program": "dft", "known_error": "On oxides and halides with a U in our tests, it told rightly whether a magnet has a net moment or is an antiferromagnet in 158 of 184, missed measured ordered moments by 0.3 μB on average, and gave an order to 10 of 11 that really have none. Its competing phases and elements may have used one too. Put on one zero, their energies agreed within 0.13 meV per atom in nine of ten, but about one magnetic run in fifty ended in another state."}, "notes": ["The moments are spins alone, and a site's is that within a sphere whose radius is about 0.4 of its atom's shortest bond.", "A label such as O1 counts that element's sites, in the structure's order.", "r²SCAN binds monovalent Cu in oxides too weakly against divalent Cu and the metal, by about 0.1 eV for each Cu atom in our test against measurement. So it makes Cu₂O unstable against CuO and Cu, though the real one is stable."], "caution": "Some of these results are doubtful; see the notes after them.", "values": {"magnetic_order": "antiferromagnetic", "kind_of_order_is_decided_in_this_method": true, "net_moment_μB_per_formula_unit": 0.0, "site_moments_μB": {"Cu": [0.72, -0.72], "Co": [2.57, -2.57], "O1": [0.04, -0.04]}, "list_of_orders": [{"order": "the ground state's order (spins opposed in all of the Co–Cu pairs at 3.14 Å, all at 3.35 Å, all at 3.69 Å and all of the Cu–Cu pairs at 4.56 Å)", "energy_meV_per_magnetic_atom": -12.5}, {"order": "spins opposed in all of the Co–Cu pairs at 3.14 Å, none at 3.35 Å, none at 3.69 Å and none of the Cu–Cu pairs at 4.56 Å", "energy_meV_per_magnetic_atom": -10.6}, {"order": "Co opposed to Cu (spins opposed in all of the Co–Cu pairs at 3.14 Å, all at 3.35 Å, all at 3.69 Å and none of the Cu–Cu pairs at 4.56 Å)", "energy_meV_per_magnetic_atom": -7.3}, {"order": "parallel spins", "energy_meV_per_magnetic_atom": 0}]}, "structure": {"cell": {"a": 4.553, "b": 5.234, "c": 5.409, "alpha": 101.3, "beta": 100.85, "gamma": 101.11}, "sites": [["Cu", "1a", 0, 0, 0], ["Co", "1a", 0.9899, 0.6452, 0.4061], ["P", "1a", 0.4231, 0.512, 0.8951], ["P", "1a", 0.6039, 0.0998, 0.4764], ["O", "1a", 0.2427, 0.3544, 0.0471], ["O", "1a", 0.2398, 0.671, 0.7518], ["O", "1a", 0.2906, 0.9322, 0.3091], ["O", "1a", 0.5322, 0.3079, 0.6959], ["O", "1a", 0.7277, 0.6954, 0.068], ["O", "1a", 0.7883, 0.2534, 0.325], ["O", "1a", 0.7876, 0.9318, 0.6182]], "relaxed_in": "r²SCAN+U (U = 2.3 eV on Co)", "starting_structure": "a calculated one from the Alexandria database"}, "ground_state": {"method": "r²SCAN+U", "program": "dft", "energy_above_hull_meV_per_atom": 25}, "notes_on_the_results": {"notes": ["By their coarse meshes of k-points, the list's energies can be several meV off.", "The crystal lies 25 meV per atom above another structure of this formula, one built by analogy with a form of ZnCoP₂O₇, in space group P2_1/c.", "Spins are opposed in all of the Co–Cu pairs at 3.14 Å and in all at 3.37 Å. The spins form alternating (1 0 −2) layers, 2.5 Å apart.", "This is the lowest state found from 17 collinear starts. The list's distances and energies, per Cu or Co atom, are from rougher runs with fewer k-points, on the structure relaxed from parallel spins. With the two compared states relaxed and with the full k-points, this state lies 12.9 meV per Cu or Co atom below parallel spins. The list leaves out further states, from −6.8 up.", "The electrons with a U may settle in several states, and this is the lowest that a search found in this cell.", "The crystal has moments on Cu, which has no U, and in our tests on such compounds the gap in r²SCAN+U was typically a third of HSE06's."]}}